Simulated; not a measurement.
{"formula": "AgReO2F4", "space_group": "P-42_1m", "property": "band gap", "method": {"name": "HSE06, without phonons or spin–orbit coupling, but for the values that name the coupling", "program": "dft", "known_error": "In our tests on 25 oxides of early transition metals to which it gave 2 to 4 eV, HSE06 missed the measured gap, mostly an edge of absorption, by 0.4 eV on average, and was usually too wide."}, "notes": ["HSE06's band edges were sought on its k-mesh, at points where the ground state's bands lie at or near their edges, and where its own levels pointed to a narrower gap. So a place that symmetry doesn't fix is usually taken from those bands, and is only rough.", "The change that spin–orbit coupling makes to the gap is from HSE06 made self-consistent with it.", "Coordinates of k are in the reciprocal axes of the conventional cell."], "structure": {"cell": {"a": 4.911, "c": 9.657}, "sites": [["Ag", "2c", 0, 0.5, 0.0771], ["Re", "2c", 0, 0.5, 0.6924], ["O", "4e", 0.1907, 0.6907, 0.5851], ["F", "4e", 0.1767, 0.6767, 0.8604], ["F", "4e", 0.2352, 0.7352, 0.272]], "relaxed_in": "r²SCAN+rVV10", "starting_structure": "a calculated one, made by putting other elements into a structure from the Materials Project or the Crystallography Open Database and relaxing it with the learned potential PET-OMat"}, "values": {"band_gap_eV": 3.39, "gap_type": "indirect", "valence_top_at": "near k = (0.46, 0, 0.48)", "conduction_bottom_at": "M", "least_direct_gap_eV": 3.47, "least_direct_gap_at": "near k = (0.42, 0.03, 0.5)", "band_gap_with_spin_orbit_eV": 3.2, "least_direct_gap_with_spin_orbit_eV": 3.24}, "ground_state": {"method": "r²SCAN+rVV10", "program": "dft", "energy_above_hull_meV_per_atom": 0, "band_gap_eV": 1.98, "band_gap_with_spin_orbit_eV": 1.8, "magnetic_order": "none"}, "run_times": {"this_property": ["HSE06 single point with band energies, 2 runs (16 atoms): 17 s (18 k-points, bands at 5 k-points) and 32 s (75 k-points, bands at 7 k-points) on 16 vCPUs (AMD EPYC).", "HSE06+SOC single point with band energies (16 atoms, 18 k-points, bands at 5 k-points): 2.2 min on 16 vCPUs (Intel Xeon).", "Together these used 49 vCPU-minutes."]}}